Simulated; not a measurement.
{"formula": "Na2AgCeCl8", "space_group": "P-1", "property": "magnetic ordering temperature, exchange couplings and magnons", "method": {"name": "r²SCAN+rVV10 fit to collinear orders' energies, with a classical Monte Carlo", "program": "The DFT code and UppASD 6.0.2", "known_error": "Our tests had too few crystals with such spins to give its error."}, "notes": ["These values belong to the calculated collinear order, which may well not be the real one, and another order would have others.", "The couplings are from the energies of collinear orders, with the relaxed crystal held. 14 runs were made, in cells of up to 24 atoms. The k-meshes have 32 to 36 points.", "The model leaves out anisotropy, which can hold a collinear order against a small gain.", "The Curie–Weiss temperature is much rougher than an ordering temperature, and can have the wrong sign where couplings compete.", "A coupling's neighbours are the number of such pairs that an atom of its first site has, on average.", "With the same couplings, quantum spins S would have mean-field and Curie–Weiss temperatures (S + 1)/S times as large as these classical ones.", "The remaining notes are on the crystal's structure and ground state.", "Without a U, the gap in r²SCAN+rVV10 of a compound with moments on an open d shell can be several times too narrow.", "r²SCAN+rVV10 can choose the wrong magnetic order, or give one to a crystal that really has none."], "caution": "Some of these results are doubtful; see the notes after them.", "structure": {"cell": {"a": 6.163, "b": 6.36, "c": 8.075, "alpha": 86.91, "beta": 86.43, "gamma": 85.83}, "sites": [["Na", "2i", 0.4889, 0.4851, 0.7643], ["Ag", "1a", 0, 0, 0], ["Ce", "1b", 0, 0, 0.5], ["Cl", "2i", 0.2195, 0.1407, 0.7481], ["Cl", "2i", 0.2592, 0.1609, 0.2697], ["Cl", "2i", 0.2355, 0.6792, 0.0058], ["Cl", "2i", 0.2507, 0.6521, 0.5046]], "relaxed_in": "r²SCAN+rVV10", "starting_structure": "a calculated one from the Alexandria database"}, "values": {"neel_temperature_K": null, "mean_field_temperature_K": null, "curie_weiss_temperature_K": -24, "model_keeps_the_order": false, "magnon_bandwidth_meV": null, "mean_spins_with_what_they_induce_μB": {"Ag": 1.0}, "chief_couplings": [{"pair": "Ag–Ag", "distance_Å": 6.16, "neighbours": 2, "spins": "opposed", "J_meV": 0.02}, {"pair": "Ag–Ag", "distance_Å": 8.08, "neighbours": 2, "spins": "parallel", "J_meV": 0.17}, {"pair": "Ag–Ag", "distance_Å": 8.53, "neighbours": 2, "spins": "opposed", "J_meV": -3.25}]}, "ground_state": {"method": "r²SCAN+rVV10", "program": "dft", "energy_above_hull_meV_per_atom": 42, "magnetic_order": "antiferromagnetic"}, "notes_on_the_results": {"notes": ["They are fitted to E = −Σ J e·e over pairs of unit vectors, so a positive J favours parallel spins. There are 4 couplings, out to 8.5 Å, which take in those of longer bonds. Of the couplings, 1 is too small to tell from none, and taken as none. The fit misses the energies by 0.02 meV per spin, where those energies span 6.9 meV per spin. Divalent silver is like divalent copper, for which KCuF₃ came out over four times too warm, and it has hardly been tested here.", "All of one atom's couplings add up to: Ag +6.79 meV. In such a sum each counts as positive where it favours this order. In the model, parallel spins lie 6.5 meV per spin above this order, with the structure held.", "Cooled in UppASD, the model ends in another collinear order, 0.05 meV per spin below this order. That gain is 1.3% of the cooled state's energy. In that state the Ag–Ag pairs at 6.16 Å that are opposed in this order have a mean cosine of +1.00.", "In a classical Monte Carlo (UppASD) the cooled state orders at 7.4 K, against 27 K in mean field. Since that state isn't the collinear order that was calculated, neither of its temperatures is given as a value. In one direction its order has next to no stiffness, since its layers or chains are hardly coupled or since couplings cancel, and a lone layer or chain of such spins never quite orders. So the Monte Carlo's figure is only an estimate: the temperature at which the order spreads across the finite sample that was simulated, or across one of its layers. Whether and where the real crystal orders would depend on its anisotropy and on quantum fluctuations, which are left out."]}, "run_times": {"this_property": ["r²SCAN+rVV10 single point, 14 runs (24 atoms, spin-polarised): from 15 s (32 k-points) to 39 s (36 k-points) on 16 vCPUs (Intel Xeon), summing to 6.3 min.", "UppASD, classical Heisenberg Monte Carlo temperature scan with the model's ground state (2 spins and 6 couplings per cell, supercells of some thousands of spins): 24 s on 16 vCPUs (Intel Xeon).", "Together these used 1.8 vCPU-hours."]}}